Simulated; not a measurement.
{"material": "amorphous Hf₀.₉Sc₀.₁O₁.₆₇N₀.₁₉ on GaN", "family": "amorphous insulators on GaN and silicon carbide", "design": {"channel": "GaN", "host": "Hf", "guest": "Sc", "share": 0.1, "nitrogen": 0.1}, "what": "one cell of amorphous Hf₀.₉Sc₀.₁O₁.₆₇N₀.₁₉", "formula": "Hf32Sc4N6O61", "method": "Quenched from the melt with the learned potential PET-MAD, which also gave the vibrations, and relaxed with its cell in r²SCAN (our DFT code). The gap with vibrations is from one snapshot, so its difference from the gap at rest is noisy. A gap is at Γ. It passes over one filled level for every 20 anions, and up to as many empty ones that are spread over fewer than ten atoms. The optical permittivity is from r²SCAN in VASP.", "check_against_measurements": {"summary": "Barriers for holes were compared with 18 photoemission values from three groups, mostly of simple oxides on GaN. A change of insulator within one group's values was 0.63 eV off, against 1.03 eV for predicting no change, but among the metal oxides alone it was hardly better than predicting no change. Barriers for electrons failed the same check (1.6 eV off, no better than no change), and oxynitrides, the interface's own dipole and the other properties are unchecked.", "properties": {"barrier for holes": {"bar": "missed, with an error in a change of 0.63 eV, where 0.5 was allowed and predicting no change gives 1.03", "least_change_taken_as_resolved": "0.65 eV"}}, "failed": {"barrier for electrons": "an error in a change of 1.63 eV, against a bar of 0.50 and 1.60 for predicting no change"}}, "known_limit": "Against 12 measured cases on GaN and SiC, ten of this method's conduction edges were within about 0.8 eV, as often high as low. MgO's was about 3 eV too low, and that of an oxide of Al and Ti 1.5 eV too high. So a change in the barrier for electrons between insulators was no better than predicting none.", "caveats": ["By our own rule, a cell is partly crystallised if its cations' strongest Bragg peak is over half a perfect crystal's. Glassy ones have 0.15 to 0.4 of it, and some lie between.", "The hybrid's gaps of these glasses can miss those of real films by about 2 eV either way. Silica's is 9.9 eV against a measured 8.9 (Afanas'ev and Stesmans, 2000), and MgO's barriers on GaN are 2.3 eV for holes and 0.1 for electrons, against a measured 1.2 and 2.8 (Supardan and colleagues, 2019)."], "quench_ps": 15.0, "partly_crystallised": false, "density_g_cm3": 8.735, "optical_permittivity_zz": 4.468, "gap_ev": {"r2scan": 3.848, "hse06": 4.798, "dielectric_dependent_pbe0": 5.327, "dielectric_dependent_pbe0_with_vibrations": 5.126}, "cations": {"Hf": {"anions_around": 6.562, "median_bond_angstrom": 2.124}, "Sc": {"anions_around": 5.75, "median_bond_angstrom": 2.098}}, "largest_force_left_ev_angstrom": 0.023, "structure_from_learned_potential": {"lattice_angstrom": [[11.016, 0.0, 0.0], [0.0, 11.016, 0.0], [0.0, 0.0, 11.016]], "sites_fractional": [["Hf", 0.2689, 0.7524, 0.6272], ["Hf", 0.2267, 0.3781, 0.0975], ["O", 0.3156, 0.9625, 0.5459], ["O", 0.2925, 0.0932, 0.8668], ["O", 0.2376, 0.5495, 0.5541], ["O", 0.5297, 0.7341, 0.9357], ["O", 0.758, 0.4165, 0.8939], ["Hf", 0.9881, 0.776, 0.4473], ["O", 0.7789, 0.1362, 0.4783], ["N", 0.7505, 0.7754, 0.044], ["Hf", 0.4349, 0.6525, 0.0738], ["O", 0.6495, 0.0181, 0.1426], ["Sc", 0.7099, 0.8988, 0.5275], ["O", 0.5662, 0.5187, 0.0445], ["Hf", 0.147, 0.1888, 0.7872], ["Hf", 0.7524, 0.1415, 0.0643], ["Hf", 0.2574, 0.5862, 0.3747], ["Sc", 0.0467, 0.1392, 0.0607], ["O", 0.0786, 0.7958, 0.9869], ["O", 0.0439, 0.3662, 0.5251], ["Hf", 0.5854, 0.8954, 0.0283], ["O", 0.2276, 0.3675, 0.7397], ["Hf", 0.9104, 0.9766, 0.7656], ["O", 0.5153, 0.2106, 0.3902], ["O", 0.7528, 0.0012, 0.6736], ["Hf", 0.417, 0.0651, 0.4281], ["O", 0.1291, 0.8412, 0.5535], ["O", 0.5831, 0.4229, 0.5724], ["O", 0.693, 0.7393, 0.6224], ["N", 0.3266, 0.4948, 0.977], ["O", 0.5035, 0.5806, 0.7339], ["Hf", 0.377, 0.0106, 0.7187], ["O", 0.3716, 0.6399, 0.2446], ["Hf", 0.8638, 0.6867, 0.698], ["O", 0.9676, 0.4153, 0.2769], ["Hf", 0.7353, 0.7455, 0.2484], ["Hf", 0.4645, 0.8053, 0.337], ["O", 0.2431, 0.4193, 0.2948], ["O", 0.1239, 0.2986, 0.9589], ["O", 0.0254, 0.5457, 0.8276], ["N", 0.5525, 0.7768, 0.1722], ["Hf", 0.9732, 0.5876, 0.2109], ["Hf", 0.1395, 0.0322, 0.5193], ["N", 0.0134, 0.0968, 0.6553], ["O", 0.735, 0.3811, 0.411], ["O", 0.7645, 0.5603, 0.2006], ["Hf", 0.1568, 0.6337, 0.9452], ["O", 0.856, 0.6502, 0.3908], ["O", 0.9997, 0.1671, 0.4234], ["O", 0.4341, 0.8181, 0.6695], ["O", 0.5496, 0.9511, 0.8218], ["O", 0.5481, 0.9306, 0.4553], ["Hf", 0.9145, 0.2349, 0.5857], ["O", 0.2939, 0.7447, 0.9985], ["Hf", 0.3612, 0.4759, 0.7973], ["Hf", 0.9086, 0.8649, 0.0274], ["O", 0.243, 0.8821, 0.7715], ["O", 0.098, 0.6569, 0.3399], ["O", 0.3454, 0.7274, 0.4574], ["Hf", 0.628, 0.2543, 0.5172], ["O", 0.2385, 0.1578, 0.411], ["O", 0.1262, 0.5419, 0.1054], ["Hf", 0.6531, 0.1032, 0.7862], ["O", 0.6652, 0.3126, 0.1248], ["O", 0.7991, 0.5184, 0.6332], ["O", 0.9091, 0.5392, 0.0327], ["O", 0.1862, 0.0245, 0.097], ["O", 0.5086, 0.3654, 0.8283], ["Hf", 0.5683, 0.7501, 0.7611], ["Hf", 0.0977, 0.4838, 0.6594], ["Hf", 0.1235, 0.2933, 0.3632], ["O", 0.0117, 0.6381, 0.5977], ["O", 0.7363, 0.2609, 0.686], ["O", 0.7211, 0.6306, 0.8218], ["O", 0.6179, 0.6937, 0.388], ["O", 0.4066, 0.954, 0.0229], ["N", 0.7968, 0.0294, 0.9096], ["O", 0.1274, 0.2434, 0.1892], ["O", 0.7912, 0.8918, 0.3605], ["O", 0.927, 0.7659, 0.1926], ["O", 0.0549, 0.0426, 0.8923], ["Hf", 0.938, 0.393, 0.914], ["Hf", 0.5247, 0.3378, 0.0119], ["Hf", 0.792, 0.3703, 0.2458], ["Sc", 0.3518, 0.0749, 0.143], ["O", 0.2474, 0.1361, 0.6502], ["O", 0.5213, 0.1263, 0.6423], ["O", 0.6052, 0.1819, 0.9475], ["O", 0.9082, 0.807, 0.833], ["N", 0.3826, 0.9667, 0.2842], ["O", 0.9009, 0.2562, 0.0261], ["Hf", 0.2297, 0.9211, 0.9526], ["Hf", 0.6579, 0.4554, 0.7391], ["O", 0.8208, 0.1938, 0.2413], ["O", 0.0291, 0.9467, 0.3823], ["Hf", 0.732, 0.5928, 0.0034], ["O", 0.2396, 0.6244, 0.7706], ["Hf", 0.8814, 0.0505, 0.3323], ["Sc", 0.7077, 0.5593, 0.4762], ["O", 0.9157, 0.0187, 0.1369], ["O", 0.8926, 0.8425, 0.5932], ["O", 0.38, 0.2676, 0.099], ["O", 0.9866, 0.3211, 0.748]]}, "structure_after_r2scan": {"lattice_angstrom": [[11.093, 0.169, -0.09], [0.169, 10.621, 0.019], [-0.09, 0.019, 11.22]], "sites_fractional": [["Hf", 0.2777, 0.7501, 0.6221], ["Hf", 0.2279, 0.377, 0.0995], ["O", 0.3154, 0.9559, 0.5458], ["O", 0.2935, 0.0955, 0.8633], ["O", 0.234, 0.5535, 0.5485], ["O", 0.5378, 0.7375, 0.9388], ["O", 0.7589, 0.4093, 0.8938], ["Hf", 0.9798, 0.7709, 0.4496], ["O", 0.7741, 0.1208, 0.4825], ["N", 0.7492, 0.7813, 0.0382], ["Hf", 0.4368, 0.6567, 0.0726], ["O", 0.6814, 0.9975, 0.1548], ["Sc", 0.7122, 0.9156, 0.5308], ["O", 0.5652, 0.5176, 0.0437], ["Hf", 0.1438, 0.1896, 0.7824], ["Hf", 0.7564, 0.1439, 0.0723], ["Hf", 0.2575, 0.5898, 0.371], ["Sc", 0.0459, 0.1416, 0.0568], ["O", 0.0777, 0.7957, 0.9798], ["O", 0.0496, 0.3661, 0.525], ["Hf", 0.5801, 0.9089, 0.0301], ["O", 0.2315, 0.364, 0.7434], ["Hf", 0.9084, 0.9824, 0.7635], ["O", 0.5065, 0.2184, 0.3984], ["O", 0.7409, 0.9969, 0.6901], ["Hf", 0.4123, 0.0666, 0.4327], ["O", 0.1298, 0.8326, 0.5517], ["O", 0.5856, 0.43, 0.5725], ["O", 0.6947, 0.7379, 0.6194], ["N", 0.3338, 0.4816, 0.9759], ["O", 0.5072, 0.5803, 0.7467], ["Hf", 0.3775, 0.0118, 0.7169], ["O", 0.365, 0.646, 0.2382], ["Hf", 0.8672, 0.6846, 0.7013], ["O", 0.9669, 0.4105, 0.2703], ["Hf", 0.7338, 0.7542, 0.2425], ["Hf", 0.4662, 0.8006, 0.3345], ["O", 0.2379, 0.4189, 0.2941], ["O", 0.1193, 0.3038, 0.9601], ["O", 0.0213, 0.5545, 0.8197], ["N", 0.5513, 0.7781, 0.169], ["Hf", 0.9754, 0.5903, 0.2035], ["Hf", 0.1369, 0.0279, 0.5192], ["N", 0.0106, 0.0978, 0.6498], ["O", 0.7407, 0.3778, 0.417], ["O", 0.7682, 0.5649, 0.1891], ["Hf", 0.155, 0.6325, 0.9374], ["O", 0.8576, 0.6407, 0.3835], ["O", 0.9896, 0.1717, 0.4196], ["O", 0.44, 0.8188, 0.6719], ["O", 0.5489, 0.9548, 0.8288], ["O", 0.5496, 0.9298, 0.4533], ["Hf", 0.9131, 0.2441, 0.5816], ["O", 0.2961, 0.7409, 0.9835], ["Hf", 0.368, 0.4688, 0.8004], ["Hf", 0.9054, 0.8685, 0.0218], ["O", 0.2459, 0.8812, 0.7665], ["O", 0.0955, 0.6586, 0.336], ["O", 0.3573, 0.7201, 0.4575], ["Hf", 0.6257, 0.2527, 0.519], ["O", 0.2313, 0.1552, 0.4122], ["O", 0.1277, 0.546, 0.0997], ["Hf", 0.6497, 0.1147, 0.7968], ["O", 0.663, 0.3154, 0.1268], ["O", 0.8049, 0.5093, 0.6377], ["O", 0.9107, 0.5489, 0.0235], ["O", 0.1756, 0.0098, 0.093], ["O", 0.5184, 0.3476, 0.8302], ["Hf", 0.5769, 0.7576, 0.7654], ["Hf", 0.1034, 0.4856, 0.6581], ["Hf", 0.115, 0.2945, 0.3581], ["O", 0.0037, 0.6338, 0.5911], ["O", 0.7348, 0.2597, 0.6865], ["O", 0.7264, 0.6312, 0.8198], ["O", 0.6222, 0.6897, 0.3778], ["O", 0.4006, 0.9601, 0.032], ["N", 0.8031, 0.0446, 0.9102], ["O", 0.1408, 0.2318, 0.1871], ["O", 0.8016, 0.8819, 0.3725], ["O", 0.9227, 0.7711, 0.1876], ["O", 0.0569, 0.048, 0.8865], ["Hf", 0.9383, 0.3956, 0.9143], ["Hf", 0.5185, 0.3325, 0.0163], ["Hf", 0.7874, 0.3763, 0.2504], ["Sc", 0.3271, 0.0768, 0.1543], ["O", 0.2425, 0.1349, 0.6475], ["O", 0.5197, 0.1282, 0.6427], ["O", 0.5941, 0.1577, 0.97], ["O", 0.9045, 0.8104, 0.8337], ["N", 0.3806, 0.9691, 0.289], ["O", 0.9003, 0.2667, 0.0393], ["Hf", 0.2315, 0.9232, 0.9458], ["Hf", 0.6619, 0.4534, 0.7392], ["O", 0.814, 0.1951, 0.2475], ["O", 0.0315, 0.9432, 0.3822], ["Hf", 0.7264, 0.5968, 0.0006], ["O", 0.2401, 0.6181, 0.7656], ["Hf", 0.8815, 0.0446, 0.3294], ["Sc", 0.7116, 0.565, 0.4826], ["O", 0.9213, 0.024, 0.136], ["O", 0.8933, 0.8476, 0.5983], ["O", 0.3815, 0.2629, 0.1087], ["O", 0.9873, 0.3243, 0.7462]]}, "run_times": ["r²SCAN and HSE06 on the channel's crystal in our DFT code (4 atoms): 11 s on 16 vCPUs (Intel Xeon).", "melt, quench and vibrations of the glass with PET-MAD, 6 runs (103 atoms): 1,043 to 2,090 s each on 4 vCPUs (AMD EPYC, Intel Xeon).", "r²SCAN relaxation of the glass in our DFT code, 6 runs (103 atoms): 337 to 747 s each on 16 vCPUs (AMD EPYC, Intel Xeon).", "levels of the glass in our DFT code, once with HSE06 and twice with dielectric-dependent PBE0, 6 runs (103 atoms): 491 to 1,050 s each on 16 vCPUs (AMD EPYC, Intel Xeon).", "melt and quench of the insulator on the channel with PET-MAD, 10 runs (285 atoms): 901 to 3,392 s each on 16 vCPUs (AMD EPYC, Intel Xeon).", "r²SCAN relaxation of the stack in our DFT code, 10 runs (375 atoms): 395 to 2,029 s each on 16 vCPUs (AMD EPYC, Intel Xeon)."]}